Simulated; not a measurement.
{"formula": "Rb3PbCl5", "space_group": "Pnma", "property": "phonon spectrum", "method": {"name": "harmonic phonons by finite displacements in r²SCAN+rVV10", "program": "The DFT code for the forces and phonopy 4.13 for the interpolation, with our own scripts for the force constants and sums", "known_error": "In our tests of r²SCAN on insulators without moments, the highest optical frequency at Γ, without any longitudinal shift, was typically 1.3% from the measured one (91 crystals) and the entropy at 298 K 1.2% (62), with nine in ten within about 6 and 4%, but one soft polar mode was 30% too low."}, "notes": ["The force constants are from frozen waves at 8 distinct wavevectors, on a superlattice that is at least 16 Å across.", "The LO–TO splitting is from Born charges and ε∞ found by perturbation theory with r²SCAN.", "The optical frequencies at Γ are without the shift of the longitudinal modes.", "The sums over the modes are given whether or not the crystal survives to each temperature, and leave out anharmonicity and thermal expansion.", "An instability between the calculated wavevectors could be missed, as could a weak one to a uniform strain.", "The Debye temperature is that of a Debye spectrum with the same mean frequency, and can lie far from the usual one, which rests on the sound waves.", "The dispersion's lines are in the reciprocal axes of the conventional cell, and run from Γ up to the wave that doubles the primitive cell. A point with * is interpolated, which is least sure for the lowest branches, and can make a real mode imaginary. At ζ = 0 the longitudinal modes have their shift for that direction. Only the lowest and the highest modes are listed, and … stands for the rest.", "Wavevectors q are in the reciprocal axes of the conventional cell.", "The vibrations are calculated without spin–orbit coupling, which can shift them with such heavy atoms.", "The remaining notes are on the crystal's structure and ground state.", "Without spin–orbit coupling, the gap in r²SCAN+rVV10 of a halide of Tl or Pb is typically about 10% too narrow.", "With spin–orbit coupling a gap in r²SCAN+rVV10 is usually too narrow, so it needn't be nearer the real one than the gap without."], "caution": "The crystal's structure or ground state is in some doubt; see the notes after the results.", "values": {"has_imaginary_modes": false, "highest_frequency_cm-1": 225, "optical_frequencies_at_gamma_cm-1": [19, 26, 31, 34, 35, 37, 41, 43, 43, 48, 48, 49, 53, 53, 53, 56, 57, 60, 60, 62, 62, 64, 64, 66, 66, 69, 69, 69, 70, 73, 74, 74, 77, 78, 79, 81, 82, 83, 83, 84, 85, 85, 88, 89, 89, 92, 95, 96, 97, 97, 99, 101, 102, 105, 106, 106, 107, 108, 110, 110, 111, 113, 115, 116, 117, 118, 122, 122, 125, 125, 126, 126, 126, 130, 131, 131, 134, 136, 137, 147, 147, 152, 152, 155, 157, 161, 161, 162, 162, 164, 169, 171, 171, 174, 174, 178, 179, 182, 184, 189, 204, 207, 211, 215, 216], "highest_longitudinal_frequency_at_gamma_cm-1": 225, "frequencies_at_zone_boundary_cm-1": {"q = (0, 1/2, 0)": [14, 14, 17, 17, 31, 31, 34, 34, 39, 39, 43, 43, 46, 46, 50, 50, 54, 54, 57, 57, 58, 58, 62, 62, 63, 63, 65, 65, 65, 65, 72, 72, 74, 74, 77, 77, 81, 81, 82, 82, 84, 84, 86, 86, 87, 87, 90, 90, 90, 90, 98, 98, 99, 99, 102, 102, 104, 104, 108, 108, 109, 109, 110, 110, 116, 116, 116, 116, 122, 122, 124, 124, 126, 126, 126, 126, 131, 131, 133, 133, 136, 136, 147, 147, 152, 152, 159, 159, 161, 161, 162, 162, 170, 170, 172, 172, 173, 173, 182, 182, 185, 185, 207, 207, 212, 212, 216, 216], "q = (1/2, 0, 0)": [26, 26, 31, 31, 36, 36, 37, 37, 41, 41, 42, 42, 44, 44, 54, 54, 54, 54, 56, 56, 60, 60, 61, 61, 63, 63, 64, 64, 64, 64, 68, 68, 69, 69, 73, 73, 78, 78, 79, 79, 81, 81, 84, 84, 90, 90, 90, 90, 92, 92, 93, 93, 98, 98, 99, 99, 102, 102, 108, 108, 110, 110, 111, 111, 116, 116, 117, 117, 121, 121, 126, 126, 130, 130, 131, 131, 133, 133, 135, 135, 141, 141, 152, 152, 153, 153, 155, 155, 162, 162, 166, 166, 166, 166, 171, 171, 175, 175, 177, 177, 186, 186, 186, 186, 216, 216, 220, 220], "q = (1/2, 1/2, 0)": [30, 30, 30, 30, 34, 34, 34, 34, 41, 41, 41, 41, 49, 49, 49, 49, 56, 56, 56, 56, 59, 59, 59, 59, 66, 66, 66, 66, 67, 67, 67, 67, 74, 74, 74, 74, 77, 77, 77, 77, 80, 80, 80, 80, 88, 88, 88, 88, 94, 94, 94, 94, 99, 99, 99, 99, 105, 105, 105, 105, 110, 110, 110, 110, 118, 118, 118, 118, 124, 124, 124, 124, 130, 130, 130, 130, 134, 134, 134, 134, 145, 145, 145, 145, 155, 155, 155, 155, 163, 163, 163, 163, 171, 171, 171, 171, 176, 176, 176, 176, 186, 186, 186, 186, 218, 218, 218, 218], "q = (0, 1/2, 1/2)": [30, 30, 33, 33, 37, 37, 37, 37, 40, 40, 42, 42, 45, 45, 47, 47, 51, 51, 54, 54, 57, 57, 61, 61, 65, 65, 65, 65, 67, 67, 70, 70, 71, 71, 73, 73, 79, 79, 81, 81, 82, 82, 86, 86, 88, 88, 91, 91, 94, 94, 95, 95, 95, 95, 100, 100, 105, 105, 109, 109, 111, 111, 113, 113, 115, 115, 122, 122, 123, 123, 124, 124, 125, 125, 129, 129, 134, 134, 138, 138, 139, 139, 143, 143, 152, 152, 154, 154, 167, 167, 167, 167, 169, 169, 171, 171, 178, 178, 179, 179, 181, 181, 196, 196, 208, 208, 215, 215], "q = (0, 0, 1/2)": [30, 30, 32, 32, 33, 33, 41, 41, 42, 42, 42, 42, 44, 44, 48, 48, 49, 49, 54, 54, 54, 54, 59, 59, 61, 61, 67, 67, 69, 69, 71, 71, 75, 75, 76, 76, 78, 78, 81, 81, 82, 82, 87, 87, 88, 88, 89, 89, 90, 90, 92, 92, 96, 96, 104, 104, 106, 106, 106, 106, 112, 112, 112, 112, 115, 115, 121, 121, 122, 122, 125, 125, 125, 125, 130, 130, 130, 130, 136, 136, 142, 142, 149, 149, 151, 151, 154, 154, 166, 166, 167, 167, 171, 171, 171, 171, 172, 172, 178, 178, 188, 188, 192, 192, 208, 208, 215, 215], "q = (1/2, 0, 1/2)": [31, 31, 32, 32, 35, 35, 36, 36, 42, 42, 44, 44, 45, 45, 48, 48, 54, 54, 56, 56, 56, 56, 60, 60, 62, 62, 67, 67, 70, 70, 71, 71, 71, 71, 74, 74, 79, 79, 79, 79, 80, 80, 86, 86, 89, 89, 90, 90, 91, 91, 92, 92, 97, 97, 100, 100, 104, 104, 105, 105, 108, 108, 109, 109, 116, 116, 117, 117, 124, 124, 124, 124, 125, 125, 129, 129, 137, 137, 140, 140, 147, 147, 148, 148, 153, 153, 154, 154, 165, 165, 166, 166, 168, 168, 169, 169, 174, 174, 178, 178, 183, 183, 184, 184, 216, 216, 217, 217], "q = (1/2, 1/2, 1/2)": [31, 31, 31, 31, 35, 35, 35, 35, 44, 44, 44, 44, 49, 49, 49, 49, 53, 53, 53, 53, 58, 58, 58, 58, 64, 64, 64, 64, 67, 67, 67, 67, 72, 72, 72, 72, 79, 79, 79, 79, 85, 85, 85, 85, 88, 88, 88, 88, 94, 94, 94, 94, 99, 99, 99, 99, 103, 103, 103, 103, 109, 109, 109, 109, 120, 120, 120, 120, 122, 122, 122, 122, 126, 126, 126, 126, 140, 140, 140, 140, 144, 144, 144, 144, 155, 155, 155, 155, 165, 165, 165, 165, 169, 169, 169, 169, 176, 176, 176, 176, 184, 184, 184, 184, 216, 216, 216, 216]}, "dispersion_cm-1": {"(ζ, 0, 0)": {"ζ = 0": [0, 0, 0, 19, 26, 31, 34, 35, 37, 41, 43, 46, 48, 48, 49, 53, 53, "…", 204, 207, 215, 216, 225], "ζ = 1/4*": [14, 17, 25, 28, 30, 30, 34, 35, 41, 41, 42, 44, 45, 51, 51, "…", 198, 213, 216, 217, 224], "ζ = 1/2": [26, 26, 31, 31, 36, 36, 37, 37, 41, 41, 42, 42, 45, 45, 53, 53, 54, 54, 56, 56, 60, 60, 61, 61, 63, 63, 64, 64, 65, 65, "…", 177, 177, 186, 186, 186, 186, 217, 217, 220, 220]}, "(0, ζ, 0)": {"ζ = 0": [0, 0, 0, 19, 26, 31, 34, 35, 37, 41, 43, 44, 48, 48, 49, 53, 53, "…", 207, 211, 214, 215, 216], "ζ = 1/4*": [7, 9, 15, 20, 23, 31, 33, 35, 40, 41, 43, 43, 48, 48, 49, 51, "…", 207, 211, 213, 215, 216], "ζ = 1/2": [14, 14, 17, 17, 31, 31, 34, 34, 39, 39, 43, 43, 46, 46, 50, 50, 54, 54, 57, 57, 58, 58, 62, 62, 63, 63, 65, 65, 65, 65, "…", 182, 182, 185, 185, 207, 207, 212, 212, 216, 216]}, "(0, 0, ζ)": {"ζ = 0": [0, 0, 0, 19, 26, 31, 34, 35, 37, 41, 43, 43, 48, 48, 49, 53, 53, "…", 204, 207, 211, 215, 216], "ζ = 1/4*": [17, 18, 26, 29, 31, 34, 36, 36, 36, 42, 43, 44, 45, 46, 49, "…", 199, 208, 210, 215, 216], "ζ = 1/2": [30, 30, 32, 32, 33, 33, 41, 41, 42, 42, 43, 43, 44, 44, 47, 47, 49, 49, 54, 54, 54, 54, 59, 59, 61, 61, 67, 67, 69, 69, "…", 178, 178, 188, 188, 192, 192, 208, 208, 215, 215]}}, "density_of_states": {"bin_width_cm-1": 20, "percent_of_modes": [1, 7, 13, 15, 15, 12, 12, 7, 11, 4, 4, 0]}, "mean_frequency_cm-1": 105, "mean_frequency_by_element_cm-1": {"Rb": 77, "Pb": 64, "Cl": 130}, "debye_temperature_of_the_mean_frequency_K": 202, "widest_gap_cm-1": 0, "zero_point_energy_meV_per_atom": 19.6, "vibrational_free_energy_meV_per_atom": {"50 K": 18, "100 K": 10, "200 K": -19, "298 K": -61, "600 K": -233, "1000 K": -521}, "vibrational_entropy_J_per_K_mol_atoms": {"50 K": 8.7, "100 K": 20.4, "200 K": 35.8, "298 K": 45.3, "600 K": 62.6, "1000 K": 75.2}, "isochoric_heat_capacity_J_per_K_mol_atoms": {"50 K": 13.0, "100 K": 20.2, "200 K": 23.6, "298 K": 24.3, "600 K": 24.8, "1000 K": 24.9}, "isochoric_specific_heat_at_298_K_J_per_g_K": 0.341, "mean_on_site_force_constant_N_per_m": {"Rb": 35, "Pb": 71, "Cl": 40}, "rms_displacement_along_one_axis_at_298_K_Å": {"Rb": 0.161, "Pb": 0.138, "Cl": 0.164}, "rms_displacement_along_one_axis_at_0_K_Å": {"Rb": 0.055, "Pb": 0.041, "Cl": 0.067}, "rms_displacement_by_axis_at_298_K_Å": {"Rb": {"a": 0.167, "b": 0.145, "c": 0.169}, "Pb": {"a": 0.142, "b": 0.139, "c": 0.133}, "Cl": {"a": 0.176, "b": 0.158, "c": 0.156}}}, "structure": {"cell": {"a": 8.517, "b": 15.721, "c": 8.269}, "sites": [["Rb", "4c", 0.0817, 0.25, 0.1392], ["Rb", "8d", 0.2397, 0.0466, 0.4695], ["Pb", "4c", 0.425, 0.25, 0.8552], ["Cl", "4c", 0.2256, 0.25, 0.521], ["Cl", "8d", 0.0549, 0.1152, 0.8228], ["Cl", "8d", 0.1089, 0.6238, 0.6301]], "relaxed_in": "r²SCAN+rVV10", "starting_structure": "a measured one from the Crystallography Open Database"}, "ground_state": {"method": "r²SCAN+rVV10", "program": "dft", "energy_above_hull_meV_per_atom": 0, "magnetic_order": "none"}, "notes_on_the_results": {"notes": ["The zone's boundary is listed only where a wave doubles the cell. The softest mode there has 39% of its kinetic energy on Rb, 33% on Pb and 28% on Cl, and moves the atoms mostly along a.", "The spectrum has no gap wider than 6 cm⁻¹.", "The remaining notes are on the crystal's structure and ground state.", "The ground state's band edges weren't searched for again with spin–orbit coupling, so its gap with that may be too wide."]}, "run_times": {"this_property": ["r²SCAN+rVV10 single point, 133 runs: from 12 s (36 atoms, 16 k-points) to 95 s (72 atoms, 8 k-points) on 16 vCPUs, summing to 74 min.", "r²SCAN DFPT permittivity and Born charges with their ground state (36 atoms, 8 k-points, further k-points of its own for the field's response): 46 s on 16 vCPUs (AMD EPYC).", "phonopy, phonon spectrum and thermal properties from given force constants (36 atoms): 8 s on 4 vCPUs (AMD EPYC).", "phonopy, phonon density of states from given force constants (36 atoms): 3 s on 4 vCPUs (AMD EPYC).", "phonopy, phonon dispersion from given force constants (36 atoms): 2 s on 4 vCPUs (AMD EPYC).", "Together these used 20 vCPU-hours."]}}